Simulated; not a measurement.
{"formula": "LaTiSi", "space_group": "P4/nmm", "property": "Bader charges", "method": {"name": "r²SCAN, with Bader's analysis of the density", "program": "our DFT code", "known_error": "In our tests on over 100 crystals, our DFT code's and VASP's mean charges of an element differed by 0.01 e in the median, and by about 0.3 e at most, in perchlorates, where our DFT code's match a calculation with all the electrons."}, "notes": ["A Bader charge is not an oxidation state: in a salt it's usually smaller, and in an alloy it also counts how the atoms share the space.", "Our own script averages the atoms' charges, and gives any maximum of the density on a bond between two like atoms of a non-metal or metalloid to those atoms.", "Electrons between the atoms, as in an electride, count as an atom's unless the density has a maximum there.", "The remaining notes are on the crystal's structure and ground state.", "r²SCAN can give a metal moments that are too large, or that the real one lacks, and can choose the wrong order."], "caution": "The crystal's structure or ground state is in some doubt; see the notes after the results.", "structure": {"origin_choice": 2, "cell": {"a": 4.126, "c": 8.242}, "sites": [["La", "2c", 0.25, 0.25, 0.3477], ["Ti", "2a", 0.75, 0.25, 0], ["Si", "2c", 0.25, 0.25, 0.7932]], "relaxed_in": "r²SCAN", "starting_structure": "a calculated one from the Alexandria database"}, "values": {"mean_charges_e": {"La": 1.11, "Ti": 0.98, "Si": -2.1}, "mean_basin_volumes_Å3": {"La": 26.8, "Ti": 13.5, "Si": 29.9}}, "ground_state": {"method": "r²SCAN", "program": "our DFT code", "energy_above_hull_meV_per_atom": 23, "magnetic_order": "antiferromagnetic"}, "notes_on_the_results": {"notes": ["The remaining notes are on the crystal's structure and ground state.", "In its magnetic order, a distortion shifts atoms by up to 0.03 Å, which is averaged out in the structure that is given."]}, "run_times": {"this_property": ["Our DFT code, r²SCAN single point with Bader charges (24 atoms, 144 k-points, spin-polarised): 67 s on 16 vCPUs (AMD EPYC)."]}}